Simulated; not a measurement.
{"formula": "C5H9ClI5N5O", "space_group": "P-1", "property": "Bader charges", "method": {"name": "r²SCAN+rVV10, with Bader's analysis of the density", "program": "our DFT code", "known_error": "In our tests on over 100 crystals, our DFT code's and VASP's mean charges of an element differed by 0.01 e in the median, and by about 0.3 e at most, in perchlorates, where our DFT code's match a calculation with all the electrons."}, "notes": ["Sites are numbered by element in the order of the structure's list, and are given only where an element's atoms differ by 0.05 e or more.", "A Bader charge is not an oxidation state: in a salt it's usually smaller, and in an alloy it also counts how the atoms share the space.", "Our own script averages the atoms' charges, and gives any maximum of the density on a bond between two like atoms of a non-metal or metalloid to those atoms.", "The values leave out spin–orbit coupling.", "The remaining notes are on the crystal's structure and ground state.", "The gap in r²SCAN+rVV10 is typically 20 to 30% too narrow, by our tests.", "With spin–orbit coupling a gap in r²SCAN+rVV10 is usually too narrow, so it needn't be nearer the real one than the gap without."], "caution": "The crystal's structure or ground state is in some doubt; see the notes after the results.", "structure": {"cell": {"a": 8.062, "b": 10.394, "c": 10.572, "alpha": 102.66, "beta": 100.57, "gamma": 91.19}, "sites": [["C", "2i", 0.0268, 0.1886, 0.435], ["C", "2i", 0.0752, 0.3646, 0.358], ["C", "2i", 0.135, 0.2915, 0.2513], ["C", "2i", 0.1361, 0.1537, 0.2345], ["C", "2i", 0.1532, 0.4994, 0.2438], ["H", "2i", 0.0135, 0.8589, 0.4931], ["H", "2i", 0.0526, 0.5741, 0.4162], ["H", "2i", 0.0742, 0.0069, 0.323], ["H", "2i", 0.1748, 0.5898, 0.2132], ["H", "2i", 0.1747, 0.2256, 0.888], ["H", "2i", 0.1792, 0.9715, 0.1372], ["H", "2i", 0.2271, 0.1029, 0.0651], ["H", "2i", 0.2274, 0.3499, 0.0941], ["H", "2i", 0.3707, 0.2487, 0.9366], ["O", "2i", 0.2657, 0.24, 0.9671], ["N", "2i", 0.0194, 0.3168, 0.4518], ["N", "2i", 0.0825, 0.1101, 0.3338], ["N", "2i", 0.0879, 0.4937, 0.3501], ["N", "2i", 0.1833, 0.379, 0.1828], ["N", "2i", 0.1805, 0.0692, 0.1362], ["I", "2i", 0.2637, 0.6391, 0.9692], ["I", "2i", 0.3514, 0.8819, 0.8216], ["I", "2i", 0.3725, 0.4708, 0.741], ["I", "2i", 0.4237, 0.0669, 0.6789], ["I", "2i", 0.5, 0.2981, 0.527], ["Cl", "2i", 0.0553, 0.8135, 0.2498]], "relaxed_in": "r²SCAN+rVV10", "starting_structure": "a measured one from the Crystallography Open Database"}, "values": {"mean_charges_e": {"C": 1.03, "H": 0.48, "O": -1.24, "N": -1.34, "I": -0.15, "Cl": -0.76}, "charges_of_unlike_sites_e": {"C1": 1.21, "C2": 1.08, "C3": 0.51, "C4": 1.22, "C5": 1.15, "H1": 0.17, "H2": 0.56, "H3": 0.52, "H4": 0.24, "H5": 0.62, "H6": 0.5, "H7": 0.52, "H8": 0.58, "H9": 0.6, "N1": -1.32, "N2": -1.35, "N3": -1.36, "N4": -1.36, "N5": -1.31, "I1": -0.3, "I2": -0.15, "I3": -0.01, "I4": -0.08, "I5": -0.23}, "mean_basin_volumes_Å3": {"C": 7.4, "H": 3.2, "O": 18.8, "N": 15.0, "I": 45.7, "Cl": 36.1}}, "ground_state": {"method": "r²SCAN+rVV10", "program": "our DFT code", "energy_above_hull_meV_per_atom": 101, "magnetic_order": "none"}, "notes_on_the_results": {"notes": ["The remaining notes are on the crystal's structure and ground state.", "The ground state's band edges weren't searched for again with spin–orbit coupling, so its gap with that may be too wide."]}, "run_times": {"this_property": ["Our DFT code, r²SCAN+rVV10 single point with Bader charges (52 atoms, 48 k-points): 1.7 min on 16 vCPUs (Intel Xeon)."]}}